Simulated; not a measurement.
{"formula": "MgHf2C", "space_group": "R-3m", "property": "orbital make-up of the electronic states", "method": {"name": "r²SCAN, with Löwdin's projections of the states", "program": "our DFT code", "known_error": "In our tests on 61 crystals, our DFT code and VASP agreed within 0.05 eV on a centre and 1 point on a share nine times in ten, but another choice of orbitals often changes a share by 10 to 60% of itself, and typically moves a centre by 0.1 eV, or by 0.3 for an early metal's d and 0.7 for a metal's p."}, "notes": ["Our DFT code projects the states on free atoms' orbitals, made orthogonal by Löwdin's method, and our own script averages over energy, so counts and shares are approximate.", "A shell's centre is the mean energy of the middle 80% of its filled states, over all its element's atoms, and its marks are the means around their 10% and 90% points. Its count includes its share of the bonds, so a formally empty shell has one too.", "Energies are from the Fermi level, and states are counted down to −17 eV. A shell may have gaps between its marks, so its centre is a mean and needn't be a level. Weight in a distant band can pull a mark far out, and the centre too.", "Densities of states are of both spins, and are converged to about 5%, except beside narrow peaks and in dips. Those at the Fermi level are averaged over about 0.1 eV, so beside a steep edge they take in its tail.", "The rest of the states lies in shells that aren't named, such as most elements' outer s, or in no orbital, as between the atoms. Most metals' empty p shells aren't projected on, so their neighbours' counts and shares take in part of that weight.", "These states are calculated without spin–orbit coupling, which would split Hf 5d."], "values": {"filled_shells": {"Hf 5d": {"electrons_per_atom": 3.1, "centre_eV": -2.47, "lower_mark_eV": null, "upper_mark_eV": -0.5}, "C 2p": {"electrons_per_atom": 3.3, "centre_eV": -3.71, "lower_mark_eV": -5.4, "upper_mark_eV": -2.4}}, "states_at_the_fermi_level_per_eV_per_atom": 0.49, "mean_states_per_eV_per_atom_in_ranges_from_the_fermi_level": {"−1.5 to 0 eV": 0.6, "−0.3 to 0 eV": 0.33, "0 to 0.3 eV": 0.48, "0 to 1.5 eV": 0.45}, "shares_at_the_fermi_level_percent": {"Hf 5d": 62, "C 2p": 6, "the rest": 31}, "states_at_the_fermi_level_per_eV_per_atom_of_its_element": {"Hf 5d": 0.61, "C 2p": 0.12}}, "structure": {"cell": {"a": 3.275, "c": 23.297}, "sites": [["Mg", "3a", 0, 0, 0], ["Hf", "6c", 0, 0, 0.2197], ["C", "3b", 0, 0, 0.5]], "relaxed_in": "r²SCAN", "starting_structure": "a calculated one from the Alexandria database"}, "ground_state": {"method": "r²SCAN", "program": "our DFT code", "energy_above_hull_meV_per_atom": 29, "magnetic_order": "none"}, "notes_on_the_results": {"notes": ["Part of Hf 5d lies far down, among the s bands, which pull its lower mark down to −7.3 eV, so that isn't given as a value.", "Within 1.5 eV of the Fermi level the density of states, per eV and atom and averaged over about 0.1 eV, is highest (0.98) at −0.85 eV. It stays above half of that from −1.68 to −0.58 eV, which reaches beyond those 1.5 eV. Within 1.5 eV of the Fermi level it is lowest (0.27) at −0.25 eV."]}, "run_times": {"this_property": ["Our DFT code, r²SCAN single point with density of states (4 atoms, 13×13×13 k-mesh, 23×23×23 k-mesh for the density of states): 11 s on 16 vCPUs (AMD EPYC)."]}}